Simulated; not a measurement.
{"material": "amorphous Al₃₂Si₂₅Ti₂₃Hf₂₀ oxide", "family": "amorphous high-κ oxides", "design": {"base": "Al", "second": "Si", "second_percent": 25, "third": "Hf", "third_percent": 20, "fourth": "Ti", "fourth_percent": 23, "nitrogen": 0}, "nominal_atomic_percent": {"Al": 11.27, "Hf": 7.04, "O": 64.79, "Si": 8.8, "Ti": 8.1}, "method": "One cell of this glass, which learned potentials quenched from the melt and DFT then relaxed. One cell's values scatter about the glass's. Springs kept the hot anions from pairing. So fast a quench leaves more disorder than a real glass has, and the composition may really crystallise or unmix. VASP then calculated the cells in r²SCAN+rVV10 at one k-point, without spin. A cell counts as relaxed if no force is over 0.15 eV/Å. A learned potential proposes how the ions follow a strain or a field, and directions in which it slides are pinned. That can leave one cell's modulus a fifth too high. The moduli are Voigt's averages, an upper bound. Neighbours are counted within 1.32 times the cation's usual distance to its three nearest anions, and their means are over the cations. The mean bond length averages each kind of bond's median. The formation energy is from the elements' crystals and molecules, whose runs had their own cutoff and k-meshes, with no correction. The electrons' responses are plain r²SCAN's. The spectrum is of independent electrons on a finer mesh, with the empty bands raised by HSE06's shift. Tauc's line is fitted where α is 30,000 to 200,000 per cm, and no gap is given where it ends well below the cells' lowest transitions. The index is at 633 nm, from ε∞ in a finite field, with that spectrum's dispersion.", "check_against_measurements": {"summary": "Against measurements on dense films and bulk glasses of oxides and oxynitrides, this method's mean error, and its root-mean-square error in a change, were: density 1% low and 5% (45 cases); Young's modulus 18% low and 21% (29 cases); index 1% high and 3% (34 cases); dielectric constant κ 3% low and 37% (76 cases); Tauc gap 13% low and 23% (31 cases, and 1 with no value). Over amorphous materials of all sorts, they were 1% high and 2% for 50 bond lengths, and 1% high and 13% for 53 coordination numbers. No formation energy or thermal conductivity was compared.", "properties": {"density": {"bar": "met", "least_change_taken_as_resolved": "12%"}, "Young's modulus": {"bar": "missed, with an error in a change of 21% (23% among films), against a bar of 11% and 64% for predicting no change", "least_change_taken_as_resolved": "26%"}, "refractive index": {"bar": "missed, with an error in a change of 4.1% among films, against a bar of 3.5% and 19% for predicting no change", "least_change_taken_as_resolved": "7%"}, "dielectric constant κ": {"bar": "missed, with an error in a change of 37% (45% among films), against a bar of 15% and 90% for predicting no change", "least_change_taken_as_resolved": "57%"}, "Tauc gap": {"bar": "missed, with an error in a change of 23%, against a bar of 9% and 39% for predicting no change", "least_change_taken_as_resolved": "26%"}, "mean bond length": {"bar": "missed, with an error in a change of 2.7% among films, against a bar of 2% and 22% for predicting no change", "least_change_taken_as_resolved": "4%"}, "mean coordination number": {"bar": "missed, with an error in a change of 13% (15% among films), against a bar of 10% and 69% for predicting no change", "least_change_taken_as_resolved": "17%"}}}, "atoms_in_the_cell": {"Al": 10, "Hf": 7, "O": 63, "Si": 9, "Ti": 8}, "density_g_per_cm3": 4.552, "youngs_modulus_gpa": 108.33, "mean_coordination": 4.882, "mean_bond_length_angstrom": 1.881, "formation_energy_ev_per_atom": -3.256, "static_dielectric_constant": 11.654, "refractive_index": 1.894, "tauc_gap_ev": 4.283, "bulk_modulus_gpa": 81.427, "shear_modulus_gpa": 42.374, "electronic_dielectric_constant": 3.472, "hse06_gap_between_levels_at_gamma_ev": 4.183, "failures": [], "structure_from_the_learned_potential": {"cubic_cell_side_angstrom": 10.506, "positions_angstrom": {"Al": [[5.094, 4.991, 7.051], [0.265, 6.055, 5.09], [9.764, 0.575, 2.586], [4.515, 1.801, 7.812], [8.6, 3.788, 5.697], [2.227, 1.071, 3.639], [4.565, 2.062, 2.094], [7.421, 8.186, 8.424], [8.729, 8.13, 3.436], [6.444, 1.386, 10.047]], "Hf": [[4.665, 9.246, 7.744], [3.601, 7.001, 4.927], [2.934, 3.788, 0.013], [3.09, 0.212, 0.121], [0.648, 8.951, 5.066], [6.962, 0.822, 6.503], [1.54, 7.734, 9.961]], "O": [[1.336, 4.114, 9.263], [2.312, 1.944, 0.383], [9.964, 0.355, 0.905], [1.362, 9.959, 9.631], [6.796, 10.21, 10.386], [6.258, 1.944, 8.349], [3.403, 8.222, 9.26], [3.209, 2.731, 8.557], [5.797, 5.866, 3.214], [0.667, 1.83, 7.921], [4.83, 4.745, 10.224], [1.61, 7.195, 5.444], [8.587, 3.401, 7.426], [7.318, 2.547, 5.121], [6.506, 4.884, 8.052], [5.641, 1.571, 3.338], [7.723, 2.65, 10.438], [7.196, 7.689, 4.485], [4.879, 0.591, 6.572], [5.726, 7.615, 8.556], [9.473, 0.029, 8.821], [0.417, 6.472, 0.886], [4.325, 3.82, 1.897], [2.127, 8.995, 1.233], [7.036, 3.526, 2.488], [4.786, 8.61, 3.866], [8.728, 7.494, 7.552], [9.59, 3.659, 1.658], [3.862, 5.747, 8.01], [8.96, 0.956, 6.519], [2.134, 9.837, 4.041], [1.753, 4.128, 1.74], [0.648, 1.605, 3.097], [4.625, 9.395, 1.183], [7.544, 5.058, 0.603], [3.25, 5.033, 4.878], [6.79, 9.625, 7.611], [5.479, 6.924, 0.772], [0.709, 5.387, 3.523], [0.702, 6.957, 8.37], [2.84, 7.222, 2.989], [1.858, 3.659, 6.556], [0.558, 9.997, 6.678], [3.356, 0.703, 2.35], [4.051, 0.312, 8.88], [6.86, 10.212, 4.869], [7.128, 9.106, 2.534], [4.976, 1.655, 0.436], [10.056, 5.4, 6.545], [2.791, 6.162, 0.271], [9.793, 7.451, 4.664], [9.895, 3.485, 4.554], [9.121, 5.495, 9.146], [10.06, 8.429, 10.369], [7.673, 7.821, 10.178], [3.739, 8.388, 6.312], [8.658, 7.022, 2.093], [7.791, 5.176, 5.015], [4.525, 3.381, 6.456], [8.307, 1.415, 2.881], [9.795, 9.589, 3.539], [5.458, 6.178, 5.749], [2.881, 2.402, 4.497]], "Si": [[9.808, 6.333, 7.863], [7.086, 2.188, 3.538], [8.058, 3.621, 1.226], [6.611, 6.104, 4.577], [10.193, 0.616, 7.472], [1.662, 3.101, 8.067], [3.131, 3.586, 5.546], [6.322, 9.041, 3.976], [10.293, 10.03, 10.119]], "Ti": [[9.018, 6.778, 0.415], [0.267, 3.535, 3.026], [4.424, 6.556, 9.516], [6.347, 8.776, 0.837], [1.748, 5.929, 1.966], [7.815, 4.06, 8.829], [3.311, 9.073, 2.541], [5.644, 5.17, 1.426]]}}, "structure_relaxed_by_dft": {"cubic_cell_side_angstrom": 10.488, "positions_angstrom": {"Al": [[5.089, 4.979, 7.041], [0.269, 6.025, 5.076], [9.738, 0.576, 2.596], [4.497, 1.809, 7.793], [8.606, 3.798, 5.703], [2.22, 1.051, 3.641], [4.542, 2.061, 2.099], [7.414, 8.177, 8.401], [8.711, 8.109, 3.434], [6.431, 1.385, 10.03]], "Hf": [[4.663, 9.245, 7.739], [3.587, 6.992, 4.932], [2.929, 3.794, 0.0], [3.088, 0.212, 0.125], [0.634, 8.925, 5.061], [6.947, 0.839, 6.494], [1.544, 7.721, 9.935]], "O": [[1.319, 4.121, 9.25], [2.313, 1.948, 0.391], [9.926, 0.339, 0.917], [1.36, 9.939, 9.624], [6.777, 10.187, 10.346], [6.241, 1.948, 8.338], [3.412, 8.216, 9.245], [3.199, 2.743, 8.54], [5.792, 5.867, 3.208], [0.661, 1.837, 7.903], [4.832, 4.731, 10.205], [1.602, 7.171, 5.438], [8.574, 3.381, 7.429], [7.303, 2.561, 5.125], [6.504, 4.885, 8.035], [5.614, 1.577, 3.347], [7.703, 2.637, 10.435], [7.18, 7.686, 4.487], [4.863, 0.597, 6.556], [5.726, 7.603, 8.539], [9.452, 0.035, 8.806], [0.42, 6.463, 0.875], [4.316, 3.819, 1.907], [2.12, 8.959, 1.227], [7.015, 3.53, 2.489], [4.772, 8.586, 3.857], [8.717, 7.476, 7.528], [9.586, 3.651, 1.659], [3.849, 5.726, 7.994], [8.947, 0.958, 6.491], [2.126, 9.804, 4.04], [1.764, 4.126, 1.737], [0.645, 1.588, 3.096], [4.616, 9.379, 1.182], [7.535, 5.047, 0.605], [3.253, 5.02, 4.847], [6.785, 9.611, 7.583], [5.47, 6.908, 0.762], [0.723, 5.373, 3.51], [0.715, 6.934, 8.341], [2.835, 7.211, 2.988], [1.851, 3.662, 6.534], [0.571, 9.982, 6.672], [3.347, 0.691, 2.346], [4.042, 0.33, 8.869], [6.845, 10.21, 4.859], [7.107, 9.087, 2.521], [4.971, 1.657, 0.45], [10.025, 5.364, 6.525], [2.796, 6.151, 0.268], [9.775, 7.416, 4.65], [9.883, 3.481, 4.542], [9.109, 5.478, 9.127], [10.043, 8.405, 10.344], [7.665, 7.802, 10.152], [3.749, 8.38, 6.307], [8.637, 7.002, 2.09], [7.781, 5.17, 5.007], [4.52, 3.371, 6.444], [8.279, 1.416, 2.88], [9.77, 9.57, 3.543], [5.443, 6.168, 5.745], [2.868, 2.392, 4.484]], "Si": [[9.796, 6.313, 7.843], [7.062, 2.193, 3.546], [8.052, 3.612, 1.234], [6.601, 6.102, 4.579], [10.176, 0.62, 7.454], [1.649, 3.112, 8.048], [3.129, 3.581, 5.528], [6.304, 9.037, 3.968], [10.269, 10.012, 10.105]], "Ti": [[9.013, 6.762, 0.411], [0.293, 3.527, 3.023], [4.43, 6.546, 9.49], [6.334, 8.752, 0.819], [1.758, 5.926, 1.956], [7.802, 4.051, 8.826], [3.305, 9.05, 2.536], [5.634, 5.152, 1.44]]}}, "run_times": ["melt and quench on the learned potential PET-MAD-S 1.6 (with VASP's single points, to correct its pressure), 6 runs (97 to 102 atoms): 6,114 to 6,402 s each on 4 vCPUs (AMD EPYC).", "r²SCAN+rVV10 relaxation in VASP, 6 runs (97 to 102 atoms): 219 to 1,001 s each on 16 vCPUs (AMD EPYC, Intel Xeon).", "r²SCAN response to a field in VASP, 4 runs (97 to 102 atoms): 712 to 1,243 s each on 16 vCPUs (AMD EPYC, Intel Xeon).", "r²SCAN+rVV10 force constants in VASP, 4 runs (97 to 102 atoms): 436 to 1,243 s each on 16 vCPUs (AMD EPYC, Intel Xeon).", "r²SCAN+rVV10 elastic constants in VASP, 6 runs (97 to 102 atoms): 667 to 1,368 s each on 16 vCPUs (AMD EPYC, Intel Xeon).", "HSE06 levels in VASP, 4 runs (97 to 102 atoms): 161 to 244 s each on 16 vCPUs (AMD EPYC, Intel Xeon).", "r²SCAN optical spectrum in VASP, 4 runs (97 to 102 atoms): 532 to 735 s each on 16 vCPUs (AMD EPYC, Intel Xeon).", "r²SCAN response to a field in VASP (again, by damped steps, as the Born charges had missed their sum rule) (102 atoms): 2,551 s on 16 vCPUs (AMD EPYC)."]}